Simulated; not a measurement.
{"formula": "Co4B6O13", "space_group": "I-43m", "property": "surface energy and band edges", "of": {"face": "(2 1 1)", "terminations": ["half a plane of O, with O at 0.34 Å beneath it as cut", "half a plane of O, with 2 B at 0.59 Å beneath it as cut"]}, "method": {"name": "r²SCAN+U (U = 2.3 eV on Co) on a slab", "program": "dft"}, "notes": ["The cut leaves half of one plane on each side, and a face that ends in a whole plane can have very different values.", "The cut breaks 7.3 Co–O (1.98 to 1.99 Å) and 5.8 B–O (1.47 Å) bonds per nm², for the two new faces together.", "The slab's two sides differ, so its energy and stress are their means, and any pair of numbers is in the order of the terminations.", "With a U, the d or f electrons at a face may have several states, and no other was sought.", "The slab is bare and stoichiometric. A learned potential (PET-OMat) chose its cut.", "The remaining notes are on the crystal's structure and ground state.", "In our tests on oxides, the gap in r²SCAN with a U missed measured ones by 0.5 eV on average, and was about as often too wide as too narrow.", "r²SCAN+U can choose the wrong magnetic order, or give one to a crystal that really has none."], "caution": "Some of these results are doubtful; see the notes after them.", "structure": {"cell": {"a": 7.488}, "sites": [["Co", "8c", 0.1536, 0.1536, 0.1536], ["B", "12d", 0.25, 0.5, 0], ["O", "2a", 0, 0, 0], ["O", "24g", 0.1409, 0.1409, 0.4171]], "relaxed_in": "r²SCAN+U (U = 2.3 eV on Co)", "starting_structure": "a measured one from the Crystallography Open Database", "slab": {"atoms": 138, "thickness_A": 18.3, "surface_cell": {"a": 6.48, "b": 10.59, "gamma": 90.0}}}, "values": {"mean_surface_energy_J_per_m2": null, "ionisation_energy_eV": null, "electron_affinity_eV": null}, "ground_state": {"method": "r²SCAN+U", "program": "dft", "energy_above_hull_meV_per_atom": 0, "magnetic_order": "antiferromagnetic"}, "notes_on_the_results": {"notes": ["As cut, the slab has an electric field inside, from a polar cut or from charge that passes between its sides, and it wasn't relaxed. Another termination of this face needn't have one. Such a field tilts a slab's levels, and makes its energy depend on its thickness. So its figures are unreliable, and none is given as a value."], "on_the_method": {"known_error": "None applies, since it gives no value."}}, "run_times": {"this_property": ["The learned potential PET-OMat, first guess at the structure, which DFT may not use (23 atoms): 10 s on 4 vCPUs (AMD EPYC).", "The learned potential PET-OMat, screening and relaxations of candidate slabs, 6 runs: from 17 s (at most 96 atoms) to 5.4 min (at most 200 atoms, 4 faces) on 16 vCPUs, summing to 18 min.", "r²SCAN+U single point, 17 runs (spin-polarised): from 26 s (69 atoms, 4 k-points, cell with vacuum) to 11 min (184 atoms, 6 k-points, cell with vacuum) on 16 vCPUs, summing to 62 min.", "r²SCAN+U single point, 4 runs (23 atoms, spin-polarised): from 43 s (66 k-points) to 94 s (80 k-points) on 4 vCPUs (AMD EPYC), summing to 3.9 min.", "r²SCAN+U single point, 2 runs (spin-polarised, cell with vacuum): 19 min (115 atoms, 64 k-points) and 21 min (138 atoms, 54 k-points) on 32 vCPUs (AMD EPYC).", "r²SCAN+U single point, with its SCF unconverged, 2 runs (138 atoms, 45 k-points, spin-polarised, cell with vacuum): 3.1 to 6.1 h each on 32 vCPUs (Intel Xeon).", "r²SCAN+U single point, out of memory (138 atoms, 45 k-points, spin-polarised, cell with vacuum): 28 s on 32 vCPUs (AMD EPYC).", "r²SCAN+U relaxation in a fixed cell, 10 runs (spin-polarised): from 27 s (23 atoms, 66 k-points, 5 steps) to 14 min (184 atoms, 6 k-points, cell with vacuum, 8 steps) on 16 vCPUs, summing to 52 min.", "r²SCAN+U single point with band energies, 3 runs (spin-polarised, cell with vacuum): from 2.3 min (69 atoms, 16 k-points, bands at 20 k-points) to 30 min (184 atoms, 12 k-points, bands at 17 k-points) on 16 vCPUs (AMD EPYC), summing to 38 min.", "r²SCAN+U single point with band energies, 2 runs (23 atoms, bands at 1 k-point, spin-polarised): 27 s (3×3×3 k-mesh) and 31 s (32 k-points) on 4 vCPUs (AMD EPYC).", "HSE06 single point with band energies (23 atoms, 3×3×3 k-mesh, bands at 4 k-points, spin-polarised): 69 s on 16 vCPUs (AMD EPYC).", "HSE06 single point, 2 runs (4 k-points, spin-polarised, cell with vacuum): 44 min (46 atoms) and 2.6 h (69 atoms) on 16 vCPUs (AMD EPYC).", "HSE06 single point, with its SCF unconverged (115 atoms, 6 k-points, spin-polarised, cell with vacuum): 27 min on 32 vCPUs (AMD EPYC).", "HSE06 single point, unfinished (115 atoms, 6 k-points, spin-polarised, cell with vacuum): 20 h on 32 vCPUs (AMD EPYC).", "Together these used 1067 vCPU-hours.", "These runs were for 6 cuts of its faces together."]}}